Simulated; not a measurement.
{"formula": "Na2UO2(P2O7)", "space_group": "Pna2_1", "property": "electric field gradients and quadrupole couplings", "method": {"name": "r²SCAN", "program": "dft", "known_error": "In our tests on 74 crystals, 83 quadrupole couplings of various elements lay typically 10% from the measured ones, and within 25% four times in five, though small ones can be far off."}, "notes": ["The gradients are for atoms at rest. Vzz is the tensor's principal value of largest size. A coupling is the size of eQVzz/h, for the isotope's tabulated quadrupole moment Q (Stone, IAEA, INDC(NDS)-0833, 2021). A site's number counts its element's sites in the structure's order. The gradients are calculated with harder PAW data than usual, which can change the gradients at elements other than U by about a tenth.", "Spin–orbit coupling is left out, which can move the gradients at and beside U. In our tests it moved some heavy elements' by next to nothing, and Bi's in Bi₂Se₃ by over half.", "The remaining notes are on the crystal's structure and ground state.", "Where empty 5f levels set the gap, that in r²SCAN can be far narrower than a hybrid functional's, and we haven't tested it against measurement.", "With spin–orbit coupling a gap in r²SCAN is usually too narrow, so it needn't be nearer the real one than the gap without."], "caution": "Some of these results are doubtful; see the notes after them.", "structure": {"cell": {"a": 13.317, "b": 8.089, "c": 6.976}, "sites": [["Na", "4a", 0.0327, 0.017, 0], ["Na", "4a", 0.1643, 0.265, 0.2672], ["U", "4a", 0.2001, 0.7507, 0.2601], ["P", "4a", 0.0767, 0.3421, 0.7604], ["P", "4a", 0.0972, 0.7113, 0.7601], ["O", "4a", 0.0109, 0.8308, 0.7567], ["O", "4a", 0.0214, 0.7533, 0.2515], ["O", "4a", 0.0437, 0.5314, 0.7764], ["O", "4a", 0.14, 0.2915, 0.9337], ["O", "4a", 0.1447, 0.3164, 0.5882], ["O", "4a", 0.1762, 0.9697, 0.264], ["O", "4a", 0.1613, 0.7121, 0.5798], ["O", "4a", 0.1639, 0.7334, 0.9357], ["O", "4a", 0.2247, 0.5343, 0.2505]], "relaxed_in": "r²SCAN", "starting_structure": "a measured one from the Crystallography Open Database"}, "values": {"sites": {"Na1": {"Vzz_1e21_V_per_m2": -2.4, "asymmetry": 0.29, "isotope": "23Na", "quadrupole_coupling_size_MHz": 6.04, "highest_NQR_line_MHz": 3.06}, "Na2": {"Vzz_1e21_V_per_m2": 0.86, "asymmetry": 0.6, "isotope": "23Na", "quadrupole_coupling_size_MHz": 2.16, "highest_NQR_line_MHz": 1.14}, "U": {"Vzz_1e21_V_per_m2": 95.8, "asymmetry": 0.25, "Vzz_axis": "towards a neighbouring O"}, "P1": {"Vzz_1e21_V_per_m2": 4.7, "asymmetry": 0.32}, "P2": {"Vzz_1e21_V_per_m2": 6.26, "asymmetry": 0.43}, "O1": {"Vzz_1e21_V_per_m2": 7.87, "asymmetry": 0.09, "isotope": "17O", "quadrupole_coupling_size_MHz": 4.87, "highest_NQR_line_MHz": 1.46}, "O2": {"Vzz_1e21_V_per_m2": 8.48, "asymmetry": 0.02, "isotope": "17O", "quadrupole_coupling_size_MHz": 5.25, "highest_NQR_line_MHz": 1.57}, "O3": {"Vzz_1e21_V_per_m2": 13.4, "asymmetry": 0.31, "isotope": "17O", "quadrupole_coupling_size_MHz": 8.28, "highest_NQR_line_MHz": 2.44}, "O4": {"Vzz_1e21_V_per_m2": 7.04, "asymmetry": 0.33, "isotope": "17O", "quadrupole_coupling_size_MHz": 4.36, "highest_NQR_line_MHz": 1.28}, "O5": {"Vzz_1e21_V_per_m2": 7.08, "asymmetry": 0.4, "isotope": "17O", "quadrupole_coupling_size_MHz": 4.38, "highest_NQR_line_MHz": 1.28}, "O6": {"Vzz_1e21_V_per_m2": 0.99, "asymmetry": 0.48, "isotope": "17O", "quadrupole_coupling_size_MHz": 0.614, "highest_NQR_line_MHz": 0.177}, "O7": {"Vzz_1e21_V_per_m2": 9.04, "asymmetry": 0.18, "isotope": "17O", "quadrupole_coupling_size_MHz": 5.6, "highest_NQR_line_MHz": 1.67}, "O8": {"Vzz_1e21_V_per_m2": 9.06, "asymmetry": 0.13, "isotope": "17O", "quadrupole_coupling_size_MHz": 5.61, "highest_NQR_line_MHz": 1.68}, "O9": {"Vzz_1e21_V_per_m2": 1.14, "asymmetry": 0.92, "isotope": "17O", "quadrupole_coupling_size_MHz": 0.704, "highest_NQR_line_MHz": 0.189}}}, "ground_state": {"method": "r²SCAN", "program": "dft", "energy_above_hull_meV_per_atom": 0, "magnetic_order": "none"}, "notes_on_the_results": {"notes": ["Where the asymmetry is near 1, Vzz's sign and axis say little.", "The remaining notes are on the crystal's structure and ground state.", "The ground state's band edges weren't searched for again with spin–orbit coupling, so its gap with that may be too wide."]}, "run_times": {"this_property": ["r²SCAN single point with electric field gradients (56 atoms, 48 k-points, 800 eV cutoff): 2.5 min on 16 vCPUs (AMD EPYC)."]}}